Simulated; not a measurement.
{"formula": "Cu8GaAl2", "space_group": "C2/m", "property": "orbital make-up of the electronic states", "method": {"name": "r²SCAN, with Löwdin's projections of the states", "program": "our DFT code", "known_error": "In our tests on 61 crystals, our DFT code and VASP agreed within 0.05 eV on a centre and 1 point on a share nine times in ten, but another choice of orbitals often changes a share by 10 to 60% of itself, and typically moves a centre by 0.1 eV, or by 0.3 for an early metal's d and 0.7 for a metal's p."}, "notes": ["Our DFT code projects the states on free atoms' orbitals, made orthogonal by Löwdin's method, and our own script averages over energy, so counts and shares are approximate.", "A shell's centre is the mean energy of the middle 80% of its filled states, over all its element's atoms, and its marks are the means around their 10% and 90% points. Its count includes its share of the bonds, so a formally empty shell has one too.", "Energies are from the Fermi level, and states are counted down to −12 eV, or −17 for Ga 4s, Ga 4p and Al 3p. A shell may have gaps between its marks, so its centre is a mean and needn't be a level. Weight in a distant band can pull a mark far out, and the centre too.", "Densities of states are of both spins, and are converged to about 5%, except beside narrow peaks and in dips. Those at the Fermi level are averaged over about 0.1 eV, so beside a steep edge they take in its tail.", "The rest of the states lies in shells that aren't named, such as most elements' outer s, or in no orbital, as between the atoms. Most metals' empty p shells aren't projected on, so their neighbours' counts and shares take in part of that weight."], "values": {"filled_shells": {"Cu 3d": {"electrons_per_atom": 9.7, "centre_eV": -3.54, "lower_mark_eV": -4.9, "upper_mark_eV": -2.4}, "Ga 4s": {"electrons_per_atom": 1.3, "centre_eV": -7.23, "lower_mark_eV": -10.1, "upper_mark_eV": -1.5}, "Ga 4p": {"electrons_per_atom": 2.8, "centre_eV": -4.06, "lower_mark_eV": -7.6, "upper_mark_eV": -0.6}, "Al 3p": {"electrons_per_atom": 2.7, "centre_eV": -4.26, "lower_mark_eV": -8.1, "upper_mark_eV": -0.7}}, "states_at_the_fermi_level_per_eV_per_atom": 0.27, "mean_states_per_eV_per_atom_in_ranges_from_the_fermi_level": {"−1.5 to 0 eV": 0.31, "−0.3 to 0 eV": 0.27, "0 to 0.3 eV": 0.25, "0 to 1.5 eV": 0.23}, "shares_at_the_fermi_level_percent": {"Cu 3d": 25, "Al 3p": 25, "Ga 4p": 17, "Ga 4s": 2, "the rest": 31}, "states_at_the_fermi_level_per_eV_per_atom_of_its_element": {"Cu 3d": 0.091, "Ga 4s": 0.067, "Ga 4p": 0.5, "Al 3p": 0.36}}, "structure": {"cell": {"a": 12.978, "b": 3.711, "c": 5.833, "beta": 107.25}, "sites": [["Cu", "4i", 0.0919, 0, 0.4518], ["Cu", "4i", 0.1794, 0, 0.9095], ["Cu", "4i", 0.3596, 0, 0.8137], ["Cu", "4i", 0.4583, 0, 0.2746], ["Ga", "2a", 0, 0, 0], ["Al", "4i", 0.2789, 0, 0.3523]], "relaxed_in": "r²SCAN", "starting_structure": "a calculated one from the Alexandria database"}, "ground_state": {"method": "r²SCAN", "program": "our DFT code", "energy_above_hull_meV_per_atom": 25, "magnetic_order": "none"}, "notes_on_the_results": {"notes": ["Within 1.5 eV of the Fermi level the density of states, per eV and atom and averaged over about 0.1 eV, is highest (0.40) at the lower end of that range. Within 1.5 eV of the Fermi level it is lowest (0.20) at +1.05 eV."]}, "run_times": {"this_property": ["Our DFT code, r²SCAN single point with density of states (11 atoms, 700 k-points, 4,332-point k-mesh for the density of states): 73 s on 16 vCPUs (AMD EPYC)."]}}